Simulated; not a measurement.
{"reaction": "GaMe2(OSiMe3) → GaMe2 + OSiMe3", "what": "Loss of OSiMe3 from dimethyl(trimethylsiloxo)gallium as a radical, in the gas", "ligands": {"Me": "methyl", "OSiMe3": "trimethylsiloxo"}, "about": "Each species is calculated as one uncharged molecule in vacuum, in its lowest form found, whatever its form in a real solid, liquid or vapour. Molecules are chosen to fill series, and some have never been made.", "series": ["Loss of OSiMe3 from MMe2(OSiMe3) as a radical, in the gas", "Loss of X from GaMe2X as a radical, in the gas", "Loss of OSiMe3 from Ga(OSiMe3)Z2 as a radical, in the gas"], "method": {"program": "The DFT code, in Gaussian basis sets, with all electrons and scalar relativity (X2C).", "structures": "Shapes, conformers and spins were searched with the learned potential OrbMol-v2. The lowest few of each spin were then relaxed in PBE0-D3(BJ), which also gave the harmonic vibrations. That used x2c-TZVPPall on C and H, and the energies' basis on other atoms.", "energies": "Single points on those structures, each with a search for lower electronic states, in x2c-TZVPPall (quadruple zeta from K on) with added diffuse functions, and with no counterpoise correction. Open shells are unrestricted, and so is a singlet where that lowers it. Each species has the spin that is lowest in ωB97M-V, which is the main method. ωB97M(2) is a double hybrid.", "CCSD(T)": "On restricted Hartree–Fock orbitals, in x2c-TZVPPall, plus MP2's change on going to x2c-QZVPPall with added diffuse functions. Hf to Hg instead have cc-pwCVTZ-PP and cc-pwCVQZ-PP, with core potentials. The valence is correlated, with any shells just under it, and the rest is frozen. It isn't extrapolated to a complete basis.", "thermal_terms": "An ideal gas at 1 bar, of rigid rotors with PBE0-D3(BJ)'s unscaled harmonic vibrations. The entropy of modes under about 100 cm⁻¹ is damped by Grimme's formula. Only one conformer counts, so entropies and free energies of floppy molecules are rough. All the methods share these terms, and the spin–orbit shift.", "charges_and_bond_orders": "Intrinsic charges and spin populations come from the DFT code's own form of intrinsic atomic orbitals, and bond orders are Wiberg–Mayer indices in similar orbitals.", "spin_orbit_coupling": "Only degenerate radicals' first-order lowering is counted, from their PBE0 orbitals, or for a free atom from the DFT code's built-in PBE atom."}, "check_against_measurements": "This reaction counts as unchecked, as the check had too few cases like it. On 36 measured main-group bond enthalpies (nearly all to H, halogens or alkyls, and none of them to Ga or In), ωB97M-V is off by a mean of 10 kJ/mol (3.1%), and passes the marks that were set beforehand.", "check_of_the_search": "Of 139 random reactions that were searched again, with 2.5 times the effort and other random starts, 0 of 263 species and 2 of 32 saddles came out over 4 kJ/mol lower. The largest fall in a barrier was 41 kJ/mol (13%). The reaction enthalpies moved by a mean of 0.1 kJ/mol (0.04%). That leaves out 1 whose repeat hadn't ended.", "products_less_reactants": {"enthalpy_at_298_K_kJ_per_mol": {"ωB97M-V": 469.1, "PBE0-D3(BJ)": 453.7, "r²SCAN-D4": 449.7, "ωB97M(2)": 480.2, "CCSD(T)": 486.1}, "agreement": "The 5 values agree on its sign. They span 36 kJ/mol, or 8% of ωB97M-V's.", "its_parts_kJ_per_mol": {"ωB97M-V electronic energy": 480.2, "spin–orbit shift": -0.7, "PBE0-D3(BJ) zero-point energy": -11.5, "heating to 298 K": 1.2}, "PBE0-D3(BJ)_entropy_at_298_K_J_per_mol_K": 169, "ωB97M-V_Gibbs_energy_at_1_bar_kJ_per_mol": {"298 K": 419, "500 K": 382, "700 K": 346}, "D3(BJ)_dispersion's_part_of_PBE0's_value_kJ_per_mol": 11.5}, "the_broken_bond_in_PBE0-D3(BJ)": {"ligand": "OSiMe3", "distances_Å": {"Ga–O": 1.789}, "bond_order": 0.83, "relaxed_force_constant_N_per_m": 341, "ligand's_intrinsic_charge_e": -0.46, "ligand's_Bader_charge_e": -0.69, "electronic_energy_to_part_the_unrelaxed_fragments_kJ_per_mol": 476, "their_relaxation_afterwards_kJ_per_mol": {"the rest": -6, "the ligand": -6}}, "ceilings_on_the_rate": {"method": "A rough ceiling, as no path was searched: the equilibrium constant, times the rate at which the two products would rejoin if every collision of hard spheres 5 Å across did so, and at most kT/h. A barrier to rejoining, a change of spin or the need to line up makes the real rate lower, perhaps by powers of ten. It's the forward rate alone, in the high-pressure limit, so a small molecule at a reactor's pressure can be far slower, and a surface far faster. The rates aren't checked against measurements, and an error of 10 kJ/mol changes one 8-fold at 300 °C. The methods share their entropies, whose error can be tenfold too, and isn't in the spread.", "200 °C": {"log10_of_the_rate_per_s": {"ωB97M-V": -33.0, "PBE0-D3(BJ)": -31.3, "r²SCAN-D4": -30.8, "ωB97M(2)": -34.2, "CCSD(T)": -34.8}, "spread_across_methods_in_powers_of_ten": 4.0, "in_ωB97M-V": {"set_by": "the products' parting", "ΔH_kJ_per_mol": 468, "log10_of_the_prefactor_of_exp(−ΔH/RT)_per_s": 18.7}}, "300 °C": {"log10_of_the_rate_per_s": {"ωB97M-V": -23.9, "PBE0-D3(BJ)": -22.5, "r²SCAN-D4": -22.1, "ωB97M(2)": -24.9, "CCSD(T)": -25.4}, "spread_across_methods_in_powers_of_ten": 3.3, "in_ωB97M-V": {"set_by": "the products' parting", "ΔH_kJ_per_mol": 467, "log10_of_the_prefactor_of_exp(−ΔH/RT)_per_s": 18.6}}, "400 °C": {"log10_of_the_rate_per_s": {"ωB97M-V": -17.5, "PBE0-D3(BJ)": -16.3, "r²SCAN-D4": -16.0, "ωB97M(2)": -18.4, "CCSD(T)": -18.8}, "spread_across_methods_in_powers_of_ten": 2.8, "in_ωB97M-V": {"set_by": "the products' parting", "ΔH_kJ_per_mol": 466, "log10_of_the_prefactor_of_exp(−ΔH/RT)_per_s": 18.6}}}, "species": [{"species": "GaMe2(OSiMe3)", "name": "dimethyl(trimethylsiloxo)gallium", "formula": "C5H15GaOSi", "spin": "singlet", "starts_relaxed": {"by the learned potential": 32, "by DFT, until clearly higher": 3}, "in_PBE0-D3(BJ)": {"bonds_to_the_centre": [{"ligand": "Me", "count": 2, "distances_Å": {"Ga–C": 1.944}, "bond_order": 0.89, "relaxed_force_constant_N_per_m": 244, "ligand's_intrinsic_charge_e": -0.29}, {"ligand": "OSiMe3", "count": 1, "distances_Å": {"Ga–O": 1.789}, "bond_order": 0.83, "relaxed_force_constant_N_per_m": 341, "ligand's_intrinsic_charge_e": -0.46}], "angles_degrees": {"C–Ga–C": [131], "C–Ga–O": [113, 116]}, "centre's_charge_e": {"intrinsic": 1.04, "Bader": 1.49}, "dipole_moment_D": 1.55, "highest_filled_level_eV": -7.43, "orbital_gap_eV": 6.96, "zero_point_energy_kJ_per_mol": 490.0, "entropy_at_298_K_J_per_mol_K": 521, "strongest_harmonic_infrared_bands_[cm⁻¹,km/mol]": [[776, 113], [854, 226], [995, 577], [1270, 134], [3125, 70]], "atoms_Å": "Ga 0.000 0.000 0.000; C -1.514 1.071 0.583; H -2.228 0.498 1.174; H -1.155 1.913 1.178; H -2.026 1.484 -0.289; C 0.443 -1.878 0.292; H 1.502 -1.983 0.532; H 0.255 -2.444 -0.624; H -0.149 -2.320 1.094; C 3.940 0.380 -0.450; Si 2.598 0.666 -1.726; C 3.015 2.174 -2.747; C 2.488 -0.836 -2.842; O 1.165 0.935 -0.983; H 3.728 -0.504 0.158; H 4.913 0.229 -0.925; H 4.026 1.237 0.223; H 2.248 2.356 -3.502; H 3.972 2.052 -3.261; H 3.081 3.063 -2.116; H 3.426 -0.999 -3.378; H 1.697 -0.713 -3.586; H 2.273 -1.742 -2.270"}}, {"species": "GaMe2", "name": "dimethylgallium", "formula": "C2H6Ga", "spin": "doublet", "⟨S²⟩_in_ωB97M-V": 0.752, "starts_relaxed": {"by the learned potential": 16, "by DFT, until clearly higher": 1}, "in_PBE0-D3(BJ)": {"bonds_to_the_centre": [{"ligand": "Me", "count": 2, "distances_Å": {"Ga–C": 1.987}, "bond_order": 0.91, "relaxed_force_constant_N_per_m": 194, "ligand's_intrinsic_charge_e": -0.29}], "angles_degrees": {"C–Ga–C": [119]}, "centre's_charge_e": {"intrinsic": 0.59, "Bader": 0.81}, "centre's_intrinsic_spin_population": 0.76, "dipole_moment_D": 0.6, "highest_filled_level_eV": -4.92, "orbital_gap_eV": 3.0, "zero_point_energy_kJ_per_mol": 183.1, "entropy_at_298_K_J_per_mol_K": 323, "strongest_harmonic_infrared_bands_[cm⁻¹,km/mol]": [[501, 15], [542, 47], [774, 46], [3034, 21], [3117, 23]], "atoms_Å": "Ga 0.000 0.000 0.000; C -1.288 1.513 0.033; H -2.284 1.221 0.361; H -0.901 2.288 0.702; H -1.352 1.936 -0.973; C 1.880 0.365 -0.533; H 2.501 -0.528 -0.547; H 2.306 1.087 0.170; H 1.880 0.819 -1.527"}}, {"species": "OSiMe3", "name": "trimethylsiloxyl radical", "formula": "C3H9OSi", "smiles": "C[Si](C)(C)[O]", "spin": "doublet", "⟨S²⟩_in_ωB97M-V": 0.754}], "run_times": ["search over shapes, conformers and spins, with the learned potential OrbMol-v2, 3 runs (9 to 23 atoms): 21 to 164 s each on 4 vCPUs (AMD EPYC).", "PBE0-D3(BJ) relaxations and vibrations, in the DFT code (23 atoms): 351 s on 8 vCPUs (AMD EPYC).", "single points in four functionals, with PBE0's charges and bond orders, in the DFT code (23 atoms): 147 s on 8 vCPUs (AMD EPYC).", "PBE0-D3(BJ) relaxations and vibrations, in the DFT code, 2 runs (9 to 14 atoms): 65 to 87 s each on 4 vCPUs (AMD EPYC).", "single points in four functionals, with PBE0's charges and bond orders, in the DFT code, 2 runs (9 to 14 atoms): 61 to 90 s each on 4 vCPUs (AMD EPYC).", "CCSD(T) in a triple-zeta basis, and MP2 in a quadruple-zeta one, in the DFT code (23 atoms): 440 s on 32 vCPUs (AMD EPYC).", "CCSD(T) in a triple-zeta basis, and MP2 in a quadruple-zeta one, in the DFT code (9 atoms): 42 s on 8 vCPUs (AMD EPYC).", "CCSD(T) in a triple-zeta basis, and MP2 in a quadruple-zeta one, in the DFT code (14 atoms): 172 s on 16 vCPUs (AMD EPYC).", "PBE0-D3(BJ) single points of the two unrelaxed fragments, in the DFT code (14 atoms): 16 s on 8 vCPUs (AMD EPYC)."]}